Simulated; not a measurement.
{"formula": "AgCd2GaSe4", "space_group": "I-42m", "property": "point defect", "of": {"defect": "N on Se's site"}, "method": {"name": "r²SCAN+rVV10 supercell at one k-point, searched from several starting structures in PBEsol, corrected for its size, and set against HSE06's band edges", "program": "VASP 6.6.1, with our DFT code for the band edges and the permittivity, and pydefect 0.10.1 for the correction", "known_error": "Twenty-four acceptors' levels were 0.26 eV from measured ones on average, and mostly too deep, and localised holes were up to 0.8 eV too deep; formation energies were 0.5 eV off for Schottky and Frenkel pairs, nearly all in halides, and a like calculation of neutral oxygen vacancies was 0.8 eV off."}, "notes": ["Charges from +3 to −1 were calculated, in a supercell of 48 atoms whose images lie 11.2 Å apart. There, at one mean-value k-point, away from Γ, VASP relaxed 16 defect structures with PBEsol, and then, with r²SCAN+rVV10, the best at each charge that the defect held. A relaxation stops, often at its first step in the second functional, once it is predicted to gain under 4 meV more in the first or 8 meV in the second, and that gain is counted. One that runs out of steps may have up to 50 meV left. The size correction (after Kumagai and Oba) uses a static permittivity of 10.1 to 10.2 by axis.", "N₂ is taken as no richer than at 1000 K and 1 bar, and all else is at 0 K.", "Only the nearest neighbours are listed, so longer bonds may be left out.", "The remaining notes are on the crystal's structure and ground state.", "r²SCAN+rVV10 puts Cu's and Ag's filled d levels too high, so such a compound's gap is typically 0.6 to 1.1 eV too narrow, and can close."], "caution": "Some of these results are doubtful; see the notes after them.", "values": {"host_band_gap_eV": 1.44, "stable_charges": [0, -1], "further_charges_may_be_stable": true, "transition_levels": [{"charges": "0/-1", "above_valence_band_eV": 0.34, "below_conduction_band_eV": 1.1}], "formation_energy_with_fermi_level_at_valence_band_top_eV": {"+2": 4.6, "+1": 4.56, "0": 3.67, "-1": 4.02}, "formation_energy_with_fermi_level_in_mid_gap_eV": 3.29, "growth_for_these_energies": {"favours_the_defect": "most", "chemical_potentials_from_elements_at_0_K_eV": {"N": -1.03, "Se": -0.44}, "in_equilibrium_with": ["elemental Ag", "N₂ gas at 1000 K and 1 bar", "solid CdSe from the Materials Project", "solid AgGaSe₂ from the Materials Project", "solid CdGa₂Se₄ from the Materials Project"]}, "unpaired_electrons": {"0": 1, "-1": 0}}, "structure": {"cell": {"a": 6.053, "c": 11.533}, "sites": [["Ag", "2a", 0, 0, 0], ["Cd", "4d", 0, 0.5, 0.25], ["Ga", "2b", 0, 0, 0.5], ["Se", "8i", 0.2334, 0.2334, 0.383]], "relaxed_in": "r²SCAN+rVV10", "starting_structure": "a calculated one from the Alexandria database"}, "ground_state": {"method": "r²SCAN+rVV10", "program": "our DFT code", "energy_above_hull_meV_per_atom": 2, "magnetic_order": "none"}, "notes_on_the_results": {"notes": ["Aligned by the mean electrostatic potential, HSE06's valence-band top lies 0.33 eV below r²SCAN+rVV10's, and its conduction-band bottom 0.26 eV above r²SCAN+rVV10's, whose gap is 0.86 eV with the supercell's settings. Unless it is said below, a deep level stays put while those edges move, so its depth changes by that edge's shift.", "At the level (0/−1) the hole is localised on and around one Ag (one with 1 N and 3 Se neighbours). Its energy is taken from the orbital that it empties, in the distorted cell with that orbital filled, since r²SCAN would spread it out, and moves with the valence-band top from r²SCAN to HSE06. In our tests holes that spread this far over their neighbours came out 0.2 to 0.3 eV too deep in a cell of the usual size. So this acceptor may really be shallow. It isn't known whether the defect can turn positive, since no starting structure put a second hole into the first one's distortion.", "At a charge of −1, it has 1 Ga at 1.88 Å, 2 Cd at 2.18 Å and 1 Ag at 2.24 Å, where Se had 1 Ga at 2.41 Å, 2 Cd at 2.64 Å and 1 Ag at 2.65 Å. At a charge of 0 the defect has the localised hole. 33% of its orbital is on one Ag, with 22% on one N and 12% in all on two Se nearby. The Ag's bond to N, of 2.24 Å, shortens by 0.05 Å, and its 3 bonds to Se, of 2.76 to 2.81 Å, change by between −0.10 and +0.01 Å.", "These energies put the crystal 2 meV per atom above its competing phases of other formulas, which is within the functional's error, so it is taken as level with them, which narrows the chemical potentials' range or fixes them.", "The following capture's numbers are only for information, and aren't settled, since the carrier is loosely trapped, and in GaN such a one's emission came out 0.8 eV too low. At a charge of 0 the defect can capture an electron from the conduction-band bottom, which frees 1.10 eV. The atoms then move, by 2.8 amu^½ Å in mass-weighted distance, and give 0.20 eV to phonons, so the emission peaks at 0.91 eV. Of that relaxation, 0.08 eV is the correction for the cell's size, mostly for the ions' polarisation beyond it. The motion and its forces are only those within the cell. By the forces that set off that motion, the phonons' mean energy is 35 meV, and so the Huang–Rhys factor is 5.5. That makes the band 0.20 eV wide at half its height in the cold, and 0.25 eV at 300 K. The two states' parabolas cross 1.1 eV up, which is the classical barrier to capture without light. Any error in HSE06's gap passes into these energies.", "With the Fermi level at the valence-band top, the formation energy is 5.65 eV at a charge of +3. By these runs that charge is never stable, and in a larger cell the defect may not keep it."]}, "run_times": {"this_property": ["Our DFT code, r²SCAN single point, 2 runs (8 atoms): 9 s (75 k-points) and 14 s (200 k-points) on 4 vCPUs (AMD EPYC).", "Our DFT code, r²SCAN single point with band energies, 3 runs (8 atoms, 5×5×5 k-mesh): from 10 s (bands at 3 k-points) to 25 s (bands at 70 k-points) on 4 vCPUs (AMD EPYC), summing to 47 s.", "Our DFT code, HSE06 single point with band energies (8 atoms, 75 k-points, bands at 1 k-point): 47 s on 16 vCPUs (AMD EPYC).", "Our DFT code, r²SCAN DFPT Γ-point phonons, permittivity and Born charges with their ground state (8 atoms, 5×5×5 k-mesh, further k-points of its own for the field's response): 67 s on 16 vCPUs (AMD EPYC).", "pydefect, finite-size charge corrections, 21 runs: 2 to 3 s each on 4 vCPUs, summing to 50 s.", "Its runs, timed or not, include those on the perfect crystal, and any on an element, but not those behind its hull of competing phases."]}}